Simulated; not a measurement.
{"formula": "RbPtP", "space_group": "P-6m2", "property": "Bader charges", "method": {"name": "r²SCAN+rVV10, with Bader's analysis of the density", "program": "our DFT code", "known_error": "In our tests on over 100 crystals, our DFT code's and VASP's mean charges of an element differed by 0.01 e in the median, and by about 0.3 e at most, in perchlorates, where our DFT code's match a calculation with all the electrons."}, "notes": ["A Bader charge is not an oxidation state: in a salt it's usually smaller, and in an alloy it also counts how the atoms share the space.", "Our own script averages the atoms' charges, and gives any maximum of the density on a bond between two like atoms of a non-metal or metalloid to those atoms.", "Electrons between the atoms, as in an electride, count as an atom's unless the density has a maximum there.", "The values leave out spin–orbit coupling."], "caution": "The crystal's structure or ground state is in some doubt; see the notes after the results.", "values": {"mean_charges_e": {"Rb": 0.75, "Pt": -0.61, "P": -0.15}, "mean_basin_volumes_Å3": {"Rb": 26.4, "Pt": 27.3, "P": 21.6}}, "structure": {"cell": {"a": 3.963, "c": 5.531}, "sites": [["Rb", "1a", 0, 0, 0], ["Pt", "1d", "1/3", "2/3", 0.5], ["P", "1f", "2/3", "1/3", 0.5]], "relaxed_in": "r²SCAN+rVV10", "starting_structure": "a calculated one, made by putting other elements into a structure from the Materials Project or the Crystallography Open Database and relaxing it with the learned potential PET-OMat"}, "ground_state": {"method": "r²SCAN+rVV10", "program": "our DFT code", "energy_above_hull_meV_per_atom": 130, "magnetic_order": "none"}, "notes_on_the_results": {"notes": ["The remaining notes are on the crystal's structure and ground state.", "The crystal lies 130 meV per atom above another structure of this formula, one from Alexandria in space group P2_1/c.", "Spin–orbit coupling takes the ground state's density of states at the Fermi level from 0.78 to 0.53 per eV per atom. So large a change may come from a sharp peak, and is then unreliable."]}, "run_times": {"this_property": ["Our DFT code, r²SCAN+rVV10 single point with Bader charges (3 atoms, 3,468 k-points): 21 s on 4 vCPUs (Intel Xeon)."]}}